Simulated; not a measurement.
{"formula": "La4GaNTe", "space_group": "Cmcm", "property": "relaxed structure and formation energy", "method": {"name": "r²SCAN+rVV10", "program": "dft", "known_error": "On compounds with a large volume per atom in our tests, it missed measured formation enthalpies by 0.06 eV per atom and volumes by 1.7% on average. Its competing phases and elements may have used any of our builds. Put on one zero, their energies agreed within 0.13 meV per atom in nine of ten, but about one magnetic run in fifty ended in another state."}, "notes": ["DFT took every step of the relaxation. No distortion of lower symmetry was looked for, except any that an order of spins or orbitals brings, so the crystal may be unstable against one.", "The values with spin–orbit coupling rest on a further run, with no atom moved and the spins started along c. All the others leave it out.", "The hull is built from a list of measured and predicted phases of these elements, in the same method. Most of those were relaxed by a learned potential and then loosely by DFT, which in a few left the potential's cell as it was.", "The states at the Fermi level are averaged over about 0.1 eV.", "A label such as La1 counts that element's sites, in the structure's order.", "Our list of phases has no other structure of this formula, so none was compared."], "caution": "Some of these results are doubtful; see the notes after them.", "values": {"formation_energy_eV_per_atom": -1.125, "energy_above_hull_meV_per_atom": 105, "cohesive_energy_eV_per_atom": 5.02, "band_gap_eV": 0.0, "states_at_fermi_level_per_eV_per_atom": 0.7, "unenhanced_sommerfeld_coefficient_mJ_per_K2_per_mol_of_atoms": 1.64, "density_g_per_cm3": 6.43, "volume_Å3_per_atom": 28.29, "magnetic_order": "ferromagnetic", "kind_of_order_is_decided_in_this_method": false, "net_moment_μB_per_formula_unit": 0.58, "formation_energy_with_spin_orbit_eV_per_atom": -1.124, "band_gap_with_spin_orbit_eV": 0.0, "dimensions_of_bonding": 3, "is_polar": false, "nearest_neighbours_Å": {"La–N": 2.48, "La–Ga": 3.16, "La–Te": 3.24}, "neighbours": {"La1": "1 N at 2.48 Å, 3 Ga (1 at 3.16 and 2 at 3.56 Å), 2 Te at 3.49 Å and 4 La at 3.75 Å", "La2": "1 N at 2.97 Å, 3 Te (1 at 3.24 and 2 at 3.52 Å), 2 Ga at 3.48 Å and 4 La at 3.60 Å", "La3": "2 N at 2.48 Å (180° apart), 2 Ga at 3.29 Å, 2 Te at 3.38 Å and 8 La at 3.45 to 3.75 Å", "Ga": "9 La at 3.16 to 3.56 Å", "N": "6 La (5 at 2.48 and 1 at 2.97 Å) [NLa₆ octahedron, uneven bonds, angles 82 to 98°]", "Te": "9 La at 3.24 to 3.52 Å"}, "lowest_mixture_of_other_formulas": [{"formula": "La3GaN", "space_group": "Imma", "share_of_atoms": 0.595, "formation_energy_eV_per_atom": -0.98, "structure_is_by_analogy": true}, {"formula": "La6GaTe5", "space_group": "C2/m", "share_of_atoms": 0.286, "formation_energy_eV_per_atom": -1.68, "structure_is_from": "Alexandria"}, {"formula": "La2NTe", "space_group": "P4/nmm", "share_of_atoms": 0.095, "formation_energy_eV_per_atom": -1.756, "structure_is_by_analogy": true}, {"formula": "La", "share_of_atoms": 0.024}], "energy_above_that_mixture_meV_per_atom": 105}, "structure": {"cell": {"a": 6.899, "b": 16.372, "c": 7.012}, "sites": [["La", "4c", 0, 0.0769, 0.25], ["La", "4c", 0, 0.4102, 0.25], ["La", "8d", 0.25, 0.25, 0], ["Ga", "4c", 0, 0.8837, 0.25], ["N", "4c", 0, 0.2286, 0.25], ["Te", "4c", 0, 0.6081, 0.25]], "relaxed_in": "r²SCAN+rVV10", "before_relaxation": {"source": "a calculated one from the Alexandria database", "space_group": "Cmcm", "cell": {"a": 6.964, "b": 16.354, "c": 7.054}, "sites": [["La", "4c", 0, 0.0792, 0.25], ["La", "4c", 0, 0.4093, 0.25], ["La", "8d", 0.25, 0.25, 0], ["Ga", "4c", 0, 0.8838, 0.25], ["N", "4c", 0, 0.2315, 0.25], ["Te", "4c", 0, 0.6083, 0.25]]}}, "notes_on_the_results": {"notes": ["Through its 1 N and 2 Te, La1 shares edges with 4 La, and corners with 13 La (La–Te/N–La 82 to 180°). Through its 1 N and 3 Te, La2 shares edges with 6 La, and corners with 17 La (La–Te/N–La 82 to 180°). Through its 2 N and 2 Te, La3 shares edges with 8 La, and corners with 10 La (La–N/Te–La 93 to 164°). That count leaves out Ga.", "Started from a learned potential's guess instead, DFT relaxes the crystal into another form, which isn't clearly lower.", "The formation energy is relative to double hcp La, α-Ga, N₂ molecules and trigonal Te.", "The magnetic order is undecided, since the lowest states are too close to rank with confidence. DFT often gives a metal weak moments that the real one lacks, so this one's may not be real.", "Its states at the Fermi level have no value with spin–orbit coupling, since the ground state and the further runs with it and without it don't all have the same net moment, which may or may not be the coupling's doing."]}, "run_times": {"relaxation_and_ground_state": ["The learned potential PET-MAD, first guess at the structure, which DFT may not use (14 atoms): 11 s on 4 vCPUs (Intel Xeon).", "r²SCAN+rVV10 single point, 3 runs (14 atoms): from 32 s (36 k-points, spin-polarised) to 53 s (90 k-points, light settings) on 4 vCPUs (Intel Xeon), summing to 2.0 min.", "r²SCAN+rVV10 single point, 28 runs: from 6 s (14 atoms, 120 k-points, light settings) to 3.9 min (56 atoms, 36 k-points, spin-polarised, light settings) on 16 vCPUs, summing to 18 min.", "r²SCAN+rVV10 relaxation, 4 runs (spin-polarised): from 24 s (14 atoms, 36 k-points, 4 steps) to 60 s (14 atoms, 120 k-points, 5 steps) on 16 vCPUs, summing to 3.0 min.", "r²SCAN+rVV10 single point with band energies (14 atoms, 216 k-points, bands at 128 k-points, spin-polarised): 44 s on 16 vCPUs (AMD EPYC).", "r²SCAN+rVV10 single point with density of states, 2 runs (14 atoms, 48 k-points, 384-point k-mesh for the density of states, spin-polarised): 42 to 66 s each on 16 vCPUs (Intel Xeon).", "r²SCAN+rVV10+SOC single point with density of states (14 atoms, 48 k-points, 384-point k-mesh for the density of states): 2.6 min on 16 vCPUs (Intel Xeon).", "Together these used 7.2 vCPU-hours."]}}